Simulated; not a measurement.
{"formula": "CePaN2", "space_group": "R-3m", "property": "Bader charges", "method": {"name": "r²SCAN, with Bader's analysis of the density", "program": "our DFT code", "known_error": "In our tests on over 100 crystals, our DFT code's and VASP's mean charges of an element differed by 0.01 e in the median, and by about 0.3 e at most, in perchlorates, where our DFT code's match a calculation with all the electrons."}, "notes": ["A Bader charge is not an oxidation state: in a salt it's usually smaller, and in an alloy it also counts how the atoms share the space.", "Our own script averages the atoms' charges, and gives any maximum of the density on a bond between two like atoms of a non-metal or metalloid to those atoms.", "Electrons between the atoms, as in an electride, count as an atom's unless the density has a maximum there.", "The values leave out spin–orbit coupling.", "The remaining notes are on the crystal's structure and ground state.", "Few compounds of Pa have been made, so a missing competing phase is likelier than usual.", "r²SCAN leaves the 4f electron of trivalent Ce at the Fermi level, which can make an insulator a metal. A partly filled 4f shell has several states in r²SCAN, and a calculation can end in one that is up to 0.1 eV per atom above the lowest.", "DFT can miss strong correlation in the 5f bands of protactinium, so the real states at the Fermi level may be quite different.", "r²SCAN can give a metal moments that are too large, or that the real one lacks, and can choose the wrong order."], "values": {"mean_charges_e": {"Ce": 1.43, "Pa": 2.13, "N": -1.78}, "mean_basin_volumes_Å3": {"Ce": 19.5, "Pa": 17.8, "N": 13.0}}, "structure": {"cell": {"a": 3.554, "c": 17.335}, "sites": [["Ce", "3a", 0, 0, 0], ["Pa", "3b", 0, 0, 0.5], ["N", "6c", 0, 0, 0.2391]], "relaxed_in": "r²SCAN", "starting_structure": "a calculated one, made by putting other elements into a structure from the Materials Project or the Crystallography Open Database and relaxing it with the learned potential PET-OMat"}, "ground_state": {"method": "r²SCAN", "program": "our DFT code", "energy_above_hull_meV_per_atom": 0, "magnetic_order": "antiferromagnetic"}, "run_times": {"this_property": ["Our DFT code, r²SCAN single point with Bader charges (8 atoms, 2,000 k-points, spin-polarised): 7.9 min on 16 vCPUs (Intel Xeon)."]}}